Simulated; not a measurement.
{"series": "Permittivity and gap: perovskite SrMO₃ with 1 Bi for Sr and 1 Li for Sr in 8 formula units, in the lowest arrangement found, stress-free", "what_changes": "M", "about": "These values are gathered from the members' own records, and the series may have further members that aren't given here. A pair of members is compared in the methods that have both. The methods disagree on it if two put it in opposite orders, each by more than any stated margin, and it's otherwise too close to tell if one is within that margin. Signs are counted likewise. A percentage is null where the mean size is within the margin. Agreement between methods doesn't show that they're right.", "quantities": [{"quantity": "1000 over the mean static permittivity", "methods_and_checks": [{"for": ["Hf", "Zr"], "about": "DFT in VASP at 0 K, in small ordered cells, from structures that the learned potential PET-MAD proposed. Each functional has its own relaxations. A ferroelectric cell's permittivity is that of one frozen domain. So a dopant or strain that makes it more polar can lower it here, and yet raise it at room temperature, by bringing the Curie point nearer. No such permittivity has a check against measurements. Of the checks against measurements that bear on such cells, r²SCAN+rVV10 passed 2 and missed 1, as the members' records say. It missed the check of changes with doping and alloying. A doped cell is one arrangement in one shape of cell, either of which can decide the sign of a change."}, {"for": ["Ti"], "about": "DFT in VASP at 0 K, in small ordered cells, from structures that the learned potential PET-MAD proposed. Each functional has its own relaxations. A ferroelectric cell's permittivity is that of one frozen domain. So a dopant or strain that makes it more polar can lower it here, and yet raise it at room temperature, by bringing the Curie point nearer. No such permittivity has a check against measurements. Of the checks against measurements that bear on such cells, r²SCAN+rVV10 passed 2 and missed 3, as the members' records say. It missed the check of changes with doping and alloying. A doped cell is one arrangement in one shape of cell, either of which can decide the sign of a change. Undoped SrTiO₃ is slightly ferroelectric here in r²SCAN+rVV10 and PBEsol, but not in the LDA, so a change that undoes this can raise its permittivity. The real crystal isn't polar even when cold, because of its ions' quantum motion, which is left out here."}], "members": [{"member": "Hf", "note": "By formal charges, its ions' shifts give a polarisation in µC/cm² of 15 in r²SCAN+rVV10, 15.2 in PBEsol and 14.6 in the LDA. Its own record lists a doubt.", "r²SCAN+rVV10": 23.3, "PBEsol": 20.9, "LDA": 17.5}, {"member": "Ti", "note": "By formal charges, its ions' shifts give a polarisation in µC/cm² of 36.8 in r²SCAN+rVV10, 38.9 in PBEsol and 33.1 in the LDA. In the LDA a direction is too flat to resolve, so the value may be as low as 0. Its own record lists a doubt.", "r²SCAN+rVV10": 13.3, "PBEsol": 12.7, "LDA": 4.7}, {"member": "Zr", "note": "By formal charges, its ions' shifts give a polarisation in µC/cm² of 17.1 in r²SCAN+rVV10, 11.8 in PBEsol and 12 in the LDA. The perovskite cell ends in another form in r²SCAN+rVV10 than in PBEsol and the LDA, so their values are for different structures, in which some distances differ by about 1.1 Å or more, even at one volume. Its own record lists a doubt.", "r²SCAN+rVV10": 19.3, "PBEsol": 24.2, "LDA": 28.3}], "agreement": {"margin": 0.4, "all methods": {"on_each_member's_sign": {"agree": 3, "disagree": 0}, "on_each_pair's_order": {"agree": 2, "disagree": 1}}, "PBEsol against r²SCAN+rVV10": {"on_each_member's_sign": {"agree": 3, "disagree": 0}, "on_each_pair's_order": {"agree": 2, "disagree": 1}, "mean_difference": 0.633, "mean_absolute_difference_as_percent_of_the_mean_size": 14.1, "mean_absolute_difference_in_changes_between_members_as_percent_of_their_mean_size": 73.0}, "LDA against r²SCAN+rVV10": {"on_each_member's_sign": {"agree": 3, "disagree": 0}, "on_each_pair's_order": {"agree": 2, "disagree": 1}, "mean_difference": -1.8, "mean_absolute_difference_as_percent_of_the_mean_size": 41.9, "mean_absolute_difference_in_changes_between_members_as_percent_of_their_mean_size": 176.0}}}, {"quantity": "the permittivity between fields of ±1 MV/cm along the most polarisable axis", "methods_and_checks": [{"for": ["Hf", "Zr"], "about": "DFT in VASP at 0 K, in small ordered cells, from structures that the learned potential PET-MAD proposed. Each functional has its own relaxations. For such cells it has no check against measurements. A doped cell is one arrangement in one shape of cell, either of which can decide the sign of a change."}, {"for": ["Ti"], "about": "DFT in VASP at 0 K, in small ordered cells, from structures that the learned potential PET-MAD proposed. Each functional has its own relaxations. Of the checks against measurements that bear on such cells, r²SCAN+rVV10 passed none and missed 1, as the members' records say. A doped cell is one arrangement in one shape of cell, either of which can decide the sign of a change."}], "members": [{"member": "Hf", "note": "The field switches it in r²SCAN+rVV10 and PBEsol. Its own record lists a doubt.", "r²SCAN+rVV10": 99.0, "PBEsol": 97.9, "LDA": 84.1}, {"member": "Ti", "note": "Its own record lists a doubt.", "r²SCAN+rVV10": 91.2, "PBEsol": 97.9, "LDA": 115.0}, {"member": "Zr", "note": "The field switches it in r²SCAN+rVV10. The perovskite cell ends in another form in r²SCAN+rVV10 than in PBEsol and the LDA, so their values are for different structures, in which some distances differ by about 1.1 Å or more, even at one volume. Its own record lists a doubt.", "r²SCAN+rVV10": 126.0, "PBEsol": 46.9, "LDA": 38.5}], "agreement": {"margin": 2.7, "all methods": {"on_each_member's_sign": {"agree": 3, "disagree": 0}, "on_each_pair's_order": {"agree": 0, "disagree": 3}}, "PBEsol against r²SCAN+rVV10": {"on_each_member's_sign": {"agree": 3, "disagree": 0}, "on_each_pair's_order": {"agree": 0, "disagree": 2, "too_close_to_tell": 1}, "mean_difference": -24.5, "mean_absolute_difference_as_percent_of_the_mean_size": 27.5, "mean_absolute_difference_in_changes_between_members_as_percent_of_their_mean_size": 246.6}, "LDA against r²SCAN+rVV10": {"on_each_member's_sign": {"agree": 3, "disagree": 0}, "on_each_pair's_order": {"agree": 0, "disagree": 3}, "mean_difference": -26.2, "mean_absolute_difference_as_percent_of_the_mean_size": 39.9, "mean_absolute_difference_in_changes_between_members_as_percent_of_their_mean_size": 319.8}}}, {"quantity": "the gap, in eV", "methods_and_checks": ["DFT in VASP at 0 K, in small ordered cells, from structures that the learned potential PET-MAD proposed. Each functional has its own relaxations, but for the hybrids and any G₀W₀, which are on the r²SCAN+rVV10 structures. Of the checks against measurements that bear on such cells, HSE06 passed 1 and missed none, as the members' records say. A doped cell is one arrangement in one shape of cell, either of which can decide the sign of a change."], "members": [{"member": "Hf", "note": "Its own record lists a doubt.", "r²SCAN+rVV10": 4.52, "PBEsol": 3.98, "LDA": 3.93, "HSE06": 5.48, "dielectric-dependent hybrid": 5.95}, {"member": "Ti", "note": "Its own record lists a doubt.", "r²SCAN+rVV10": 2.45, "PBEsol": 2.05, "LDA": 2.07, "HSE06": 3.6, "dielectric-dependent hybrid": 3.6}, {"member": "Zr", "note": "The perovskite cell ends in another form in r²SCAN+rVV10 than in PBEsol and the LDA, so their values are for different structures, in which some distances differ by about 1.1 Å or more, even at one volume. Its own record lists a doubt.", "r²SCAN+rVV10": 4.05, "PBEsol": 3.65, "LDA": 3.63, "HSE06": 5.0, "dielectric-dependent hybrid": 5.38}], "agreement": {"margin": 0.02, "all methods": {"on_each_member's_sign": {"agree": 3, "disagree": 0}, "on_each_pair's_order": {"agree": 3, "disagree": 0}}, "PBEsol against r²SCAN+rVV10": {"on_each_member's_sign": {"agree": 3, "disagree": 0}, "on_each_pair's_order": {"agree": 3, "disagree": 0}, "mean_difference": -0.447, "mean_absolute_difference_as_percent_of_the_mean_size": 12.2, "mean_absolute_difference_in_changes_between_members_as_percent_of_their_mean_size": 6.8}, "LDA against r²SCAN+rVV10": {"on_each_member's_sign": {"agree": 3, "disagree": 0}, "on_each_pair's_order": {"agree": 3, "disagree": 0}, "mean_difference": -0.463, "mean_absolute_difference_as_percent_of_the_mean_size": 12.6, "mean_absolute_difference_in_changes_between_members_as_percent_of_their_mean_size": 10.1}, "HSE06 against r²SCAN+rVV10": {"on_each_member's_sign": {"agree": 3, "disagree": 0}, "on_each_pair's_order": {"agree": 3, "disagree": 0}, "mean_difference": 1.02, "mean_absolute_difference_as_percent_of_the_mean_size": 27.8, "mean_absolute_difference_in_changes_between_members_as_percent_of_their_mean_size": 9.7}, "dielectric-dependent hybrid against r²SCAN+rVV10": {"on_each_member's_sign": {"agree": 3, "disagree": 0}, "on_each_pair's_order": {"agree": 3, "disagree": 0}, "mean_difference": 1.3, "mean_absolute_difference_as_percent_of_the_mean_size": 35.5, "mean_absolute_difference_in_changes_between_members_as_percent_of_their_mean_size": 13.5}}}]}